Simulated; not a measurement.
{"formula": "Fe6O5F7", "space_group": "C2", "property": "magnetocrystalline anisotropy and orbital moments", "method": {"name": "r²SCAN with spin–orbit coupling, by second variation with a local stand-in for r²SCAN's exchange–correlation kernel in the spins' response", "program": "dft", "known_error": "On insulators with first-row d³ or high-spin d⁵ ions in our tests, it missed the measured anisotropy by up to 0.35 meV per magnetic atom."}, "notes": ["Orbital moments are means over a site's atoms, within atomic spheres, in second variation, and positive where parallel to the atom's spin.", "The finest k-mesh has 5,400 points, with 117 empty bands and a smearing of 0.1 eV.", "The anisotropy is for 0 K, and includes the dipolar energy. We haven't tested the orbital moments against measurements.", "The remaining notes are on the crystal's structure and ground state.", "In our tests on five chlorides and bromides, the gap in r²SCAN with a U was up to 1.5 eV too narrow. We have tested no fluoride, whose gap may be several eV too narrow.", "r²SCAN+U can choose the wrong magnetic order, or give one to a crystal that really has none."], "caution": "Some of these results are doubtful; see the notes after them.", "structure": {"cell": {"a": 6.475, "b": 6.797, "c": 9.166, "beta": 90.49}, "sites": [["Fe", "2a", 0, 0, 0], ["Fe", "2b", 0, 0.5337, 0.5], ["Fe", "4c", 0.0122, 0.0385, 0.6548], ["Fe", "4c", 0.0347, 0.544, 0.1591], ["O", "2a", 0, 0.7243, 0], ["O", "4c", 0.1808, 0.034, 0.8352], ["O", "4c", 0.1994, 0.0374, 0.4964], ["F", "2a", 0, 0.3348, 0], ["F", "4c", 0.0078, 0.3348, 0.3156], ["F", "4c", 0.0069, 0.7384, 0.3193], ["F", "4c", 0.2138, 0.0288, 0.1651]], "relaxed_in": "r²SCAN+U (U = 2.5 eV on Fe)", "starting_structure": "a calculated one from the Materials Project"}, "values": {"anisotropy_constant_MJ_per_m3": 0.37, "anisotropy_energy_meV_per_magnetic_atom": 0.078, "easy_axis": "[0.29 0 1]", "hard_axis": "b", "direction_is_clear_of_the_known_error": false, "orbital_moments_μB": {"spins along [0.29 0 1]": {"Fe1": 0.014, "Fe2": 0.033, "Fe3": 0.016, "Fe4": 0.019, "O2": -0.002, "O3": 0.0}, "spins along [1 0 −0.14]": {"Fe1": 0.013, "Fe2": 0.049, "Fe3": 0.014, "Fe4": 0.018, "O2": 0.002, "O3": 0.002}}}, "ground_state": {"method": "r²SCAN+U", "program": "dft", "energy_above_hull_meV_per_atom": 34, "magnetic_order": "ferrimagnetic"}, "notes_on_the_results": {"notes": ["In the calculated order, spins are parallel out to 3.18 Å, and opposed in all of the Fe1–Fe4 pairs at 3.37 Å and in all of the Fe3–Fe4 pairs at 3.38 Å. An element's sites are numbered as they come in the structure. The real crystal's pattern can be another.", "Spin–orbit coupling is added to the collinear state by second variation. In r²SCAN the spin moments within atomic spheres are Fe1 3.73, Fe2 −3.43, Fe3 3.78, Fe4 −3.69, O1 −0.08, O3 0.26, F1 −0.10, F3 −0.04, F4 0.05 μB. This calculation leaves out the U, so its moments and gap differ from the ground state's.", "The easiest direction comes out as [0.29 0 1]. Spins along [1 0 −0.14] cost 0.078 meV per magnetic atom more, and along b, the hardest, 0.215. The barrier between the first two is K = 0.371 MJ/m³, to within about 0.087 from the k-points and their smearing. In our tests on insulators semilocal functionals have missed by as much as this K, so which direction is easiest is in some doubt.", "In meV per magnetic atom, the energy along [1 0 −0.14] less that along [0.29 0 1] is made of −0.041 from spin–orbit coupling in second variation and +0.118 from the dipolar fields of every atom's moment, an anion's too (without a sample's shape). Half the change in each element's spin–orbit energy is Fe −0.047, O +0.008, F −0.001. That splits what two elements cause together equally between them, and would add up to the first part if second order were exact."]}, "run_times": {"this_property": ["r²SCAN single point with force-theorem magnetic anisotropy, 4 runs (18 atoms, spin-polarised): from 45 s (50 k-points) to 25 min (200 k-points, 5,400-point k-mesh for the non-self-consistent bands) on 16 vCPUs (AMD EPYC), summing to 37 min.", "pymatgen, Ewald sums of magnetic dipoles: 1 s on 4 vCPUs (AMD EPYC).", "Together these used 9.7 vCPU-hours."]}}